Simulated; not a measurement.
{"formula": "Zr11Pt4Zn9", "space_group": "Cmmm", "property": "Bader charges", "method": {"name": "r²SCAN, with Bader's analysis of the density", "program": "our DFT code", "known_error": "In our tests on over 100 crystals, our DFT code's and VASP's mean charges of an element differed by 0.01 e in the median, and by about 0.3 e at most, in perchlorates, where our DFT code's match a calculation with all the electrons."}, "notes": ["Sites are numbered by element in the order of the structure's list, and are given only where an element's atoms differ by 0.05 e or more.", "A Bader charge is not an oxidation state: in a salt it's usually smaller, and in an alloy it also counts how the atoms share the space.", "Our own script averages the atoms' charges, and gives any maximum of the density on a bond between two like atoms of a non-metal or metalloid to those atoms.", "Electrons between the atoms, as in an electride, count as an atom's unless the density has a maximum there.", "The values leave out spin–orbit coupling."], "caution": "The crystal's structure or ground state is in some doubt; see the notes after the results.", "structure": {"cell": {"a": 13.168, "b": 20.127, "c": 3.372}, "sites": [["Zr", "2a", 0, 0, 0], ["Zr", "4g", 0.2843, 0, 0], ["Zr", "4i", 0, 0.1675, 0], ["Zr", "4i", 0, 0.3625, 0], ["Zr", "8p", 0.2315, 0.1738, 0], ["Pt", "8q", 0.1555, 0.4001, 0.5], ["Zn", "2c", 0.5, 0, 0.5], ["Zn", "8q", 0.1056, 0.2635, 0.5], ["Zn", "8q", 0.1334, 0.0737, 0.5]], "relaxed_in": "r²SCAN", "starting_structure": "a calculated one from the Alexandria database"}, "values": {"mean_charges_e": {"Zr": 1.36, "Pt": -1.95, "Zn": -0.79}, "charges_of_unlike_sites_e": {"Zr1": 1.18, "Zr2": 1.66, "Zr3": 0.97, "Zr4": 1.66, "Zr5": 1.29, "Zn1": -0.02, "Zn2": -0.91, "Zn3": -0.87}, "mean_basin_volumes_Å3": {"Zr": 15.8, "Pt": 24.3, "Zn": 19.5}}, "ground_state": {"method": "r²SCAN", "program": "our DFT code", "energy_above_hull_meV_per_atom": 56, "magnetic_order": "ferromagnetic", "kind_of_order_is_decided_in_this_method": false}, "notes_on_the_results": {"notes": ["The remaining notes are on the crystal's structure and ground state.", "The magnetic order is undecided, since the lowest states are too close to rank with confidence. DFT often gives a metal weak moments that the real one lacks, so this one's may not be real."]}, "run_times": {"this_property": ["Our DFT code, r²SCAN single point with Bader charges (24 atoms, 192 k-points, spin-polarised): 2.3 min on 16 vCPUs (Intel Xeon)."]}}